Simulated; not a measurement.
{"formula": "CaFe2Al2B", "space_group": "P4/mmm", "property": "magnetic moments under pressure", "method": {"name": "r²SCAN, from cells of slightly less and more volume with the shape and atoms relaxed, at 0 K", "program": "dft", "known_error": "In our tests of r²SCAN on three strongly magnetic metals, the net moment's fall with pressure was within 12% of the measured one in two of them, but three times too small in YFe₂, and in 29 crystals whose d ln m/d ln V was 1 or more, another meta-GGA found no magnetic order in half, and typically differed by a factor of two in the rest."}, "notes": ["The remaining notes are on the crystal's structure and ground state.", "r²SCAN puts the magnetic metals Cr, Fe and Co too low in energy beside many of their compounds, so one that has been made can seem unstable, most of all where that element is among its competing phases.", "r²SCAN can give a metal moments that are too large, or that the real one lacks, and can choose the wrong order."], "caution": "The crystal's structure or ground state is in some doubt; see the notes after the results.", "structure": {"cell": {"a": 4.011, "c": 5.635}, "sites": [["Ca", "1a", 0, 0, 0], ["Fe", "2e", 0, 0.5, 0.5], ["Al", "2h", 0.5, 0.5, 0.2431], ["B", "1b", 0, 0, 0.5]], "relaxed_in": "r²SCAN", "starting_structure": "a calculated one from the Alexandria database"}, "values": {"log_moment_slope_with_log_volume": 1.7, "hydrostatic_bulk_modulus_GPa": 89.0}, "ground_state": {"method": "r²SCAN", "program": "dft", "energy_above_hull_meV_per_atom": 126, "magnetic_order": "antiferromagnetic"}, "notes_on_the_results": {"notes": ["With 2% less and more volume (steps of 0.02 in ln V), and the shape and atoms relaxed, in the same magnetic order, the pressure changes by +1.83 and −1.73 GPa, which is a bulk modulus of 89.0 GPa. Each 1% of volume changes a by 0.30% and c by 0.39%.", "The integral of the spin density's size, which is 0.77 μB per atom, changes by −3.71% when squeezed and by +3.09% when stretched, so d ln m/d ln V is 1.70.", "The remaining notes are on the crystal's structure and ground state.", "In its magnetic order, a distortion strains the crystal by up to 1.3%, which is averaged out in the structure that is given."]}, "run_times": {"this_property": ["r²SCAN relaxation in a fixed cell, 8 runs (12 atoms, 490 k-points, spin-polarised): from 9 s (2 steps) to 30 s (3 steps) on 16 vCPUs, summing to 2.2 min."]}}